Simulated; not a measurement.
{"formula": "Zn2WO4", "space_group": "C2/c", "property": "point defect", "of": {"defect": "N on O's site", "site": ["O", "8f", 0.1512, 0.2948, 0.676]}, "method": {"name": "r²SCAN supercell at one k-point, searched from several starting structures in PBEsol, relaxed in VASP, given its energies by single points in our DFT code, corrected for its size, and set against HSE06's band edges", "program": "VASP 6.6.1 for the supercells' structures, with our DFT code for their energies, our DFT code for the band edges and the permittivity, and pydefect 0.10.1 for the correction", "known_error": "Twenty-four acceptors' levels were 0.26 eV from measured ones on average, and mostly too deep; formation energies were 0.5 eV off for Schottky and Frenkel pairs, nearly all in halides, and a like calculation of neutral oxygen vacancies was 0.8 eV off. All those tests but the oxygen vacancies' had VASP's energies for the supercells, and not our DFT code's. The cells weren't relaxed again in our DFT code, which would usually change the energies only slightly."}, "notes": ["Charges from +1 to −1 were calculated, in a supercell of 70 atoms whose images lie 10.2 Å apart. There, at one mean-value k-point, away from Γ, VASP relaxed eleven defect structures with PBEsol, and then, with r²SCAN, the best at each charge that the defect held. A relaxation stops, often at its first step in the second functional, once it is predicted to gain under 4 meV more in the first or 8 meV in the second, and that gain is counted. One that runs out of steps may have up to 50 meV left. The size correction (after Kumagai and Oba) uses a static permittivity of 13 to 31 by axis. Of two sites it is on the one that is lowest at a charge of −1, by 0.11 eV in PBEsol. Its other charges were started only there, and on another site its levels may differ.", "Only the nearest neighbours are listed, so longer bonds may be left out.", "The remaining notes are on the crystal's structure and ground state.", "The gap in r²SCAN is typically 20 to 30% too narrow, by our tests."], "caution": "Some of these results are doubtful; see the notes after them.", "values": {"host_band_gap_eV": 1.87, "stable_charges": [0, -1], "transition_levels": [{"charges": "0/-1", "above_valence_band_eV": 0.02, "below_conduction_band_eV": 1.85, "kind": "shallow acceptor"}], "formation_energy_with_fermi_level_at_valence_band_top_eV": {"0": 1.37, "-1": 1.39}, "formation_energy_with_fermi_level_in_mid_gap_eV": 0.46, "growth_for_these_energies": {"favours_the_defect": "most", "chemical_potentials_from_elements_at_0_K_eV": {"N": -1.03, "O": -3.21}, "in_equilibrium_with": ["the phases into which the crystal would decompose, in its place", "N₂ gas at 1000 K and 1 bar", "elemental W", "solid ZnO from the Materials Project", "solid Zn₂W₃O₈ from our own calculations"]}}, "structure": {"cell": {"a": 7.924, "b": 10.906, "c": 4.787, "beta": 115.23}, "sites": [["Zn", "8f", 0.1433, 0.1192, 0.4662], ["W", "4e", 0, 0.6029, 0.25], ["O", "8f", 0.1522, 0.4502, 0.1577], ["O", "8f", 0.1512, 0.2948, 0.676]], "relaxed_in": "r²SCAN", "starting_structure": "a calculated one from the Open Quantum Materials Database"}, "ground_state": {"method": "r²SCAN", "program": "our DFT code", "energy_above_hull_meV_per_atom": 92, "magnetic_order": "none"}, "notes_on_the_results": {"notes": ["Aligned by the mean electrostatic potential, HSE06's valence-band top lies 0.14 eV below r²SCAN's, and its conduction-band bottom 0.36 eV above r²SCAN's, whose gap is 1.37 eV with the supercell's settings. These values leave out spin–orbit coupling, which narrows the ground state's gap by 0.05 eV. Unless it is said below, a deep level stays put while those edges move, so its depth changes by that edge's shift.", "The formation energies and levels are from single points in our DFT code with r²SCAN, at the same k-point, on the structures that VASP relaxed: the perfect cell's and the defect's at charges of +1, 0 and −1. The elements' energies are our DFT code's too, as the chemical potentials are. The structures, the spins, the orbitals that decide which states count and the band masses are VASP's. So are r²SCAN's own gap and band edges above.", "The level (0/−1) is shallow: no deeper state of its hole was found by a search that began in PBEsol, and a hydrogen-like model with a calculated band mass of 0.52 free-electron masses binds it by roughly 0.021 eV.", "At a charge of −1, it has 1 W at 1.75 Å and 2 Zn at 2.01 to 2.07 Å, where O had 1 W at 1.78 Å and 2 Zn at 2.15 to 2.22 Å.", "These energies put the crystal 92 meV per atom above its competing phases of other formulas, so it is taken as level with them, which narrows the chemical potentials' range or fixes them.", "With the Fermi level at the valence-band top, the formation energy is 4.21 eV at a charge of +1. By these runs that charge is never stable, and in a larger cell the defect may not keep it.", "N₂ and O₂ are taken as no richer than at 1000 K and 1 bar, and all else is at 0 K. With the Fermi level less than 0.48 eV below the conduction-band bottom its energy is below zero, so it would form until it had pushed the Fermi level back. No growth is in equilibrium with so unstable a crystal. Its own atoms' chemical potentials are on average 0.09 eV higher than those that are used, and one element's may be many times that, which would shift the formation energies, but not the levels."]}, "run_times": {"this_property": ["Our DFT code, r²SCAN single point (14 atoms, 60 k-points): 7 s on 4 vCPUs (AMD EPYC).", "Our DFT code, HSE06 single point with band energies (14 atoms, 90 k-points, bands at 4 k-points): 2.4 min on 16 vCPUs (AMD EPYC).", "Our DFT code, r²SCAN single point with band energies (14 atoms, 96 k-points, bands at 4 k-points): 11 s on 4 vCPUs (AMD EPYC).", "Our DFT code, r²SCAN DFPT Γ-point phonons, permittivity and Born charges with their ground state (14 atoms, 144 k-points, further k-points of its own for the field's response): 2.7 min on 16 vCPUs (AMD EPYC).", "pydefect, finite-size charge corrections, 10 runs: 2 to 3 s each on 4 vCPUs (AMD EPYC), summing to 22 s.", "Our DFT code, r²SCAN single point, 4 runs (70 atoms, 1 k-point): from 48 s to 2.2 min (spin-polarised) on 4 vCPUs (Intel Xeon), summing to 4.8 min.", "Its runs, timed or not, include those on the perfect crystal, and any on an element, but not those behind its hull of competing phases."]}}